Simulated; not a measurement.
{"formula": "CaIrGaSn", "space_group": "Cmc2_1", "property": "plasma frequency and Fermi velocity", "method": {"name": "r²SCAN", "program": "The DFT code and BoltzTraP2 26.3.1", "known_error": "In our tests on 28 metals, its plasma frequencies missed the measured ones by 13% in the median and were mostly too high, most of all in the magnets Fe and FeSn, at 1.7 and 2.6 times the measured."}, "notes": ["BoltzTraP2 interpolated the bands from 228 irreducible k-points. The sums over the Fermi surface are at 300 K, without spin–orbit coupling. The plasma frequency is Drude's, unscreened. All electrons are taken to have one mean free path λ, which isn't calculated. Correlations that make electrons heavier are left out."], "values": {"plasma_frequency_eV": 4.44, "rms_fermi_velocity_1e5_m_per_s": 6.25, "resistivity_times_mean_free_path_1e-16_ohm_m2": 16.1, "lowest_plasma_frequency_eV": 3.32, "highest_plasma_frequency_eV": 5.18, "resistivity_times_mean_free_path_along_best_axis_1e-16_ohm_m2": 12.0, "resistivity_times_mean_free_path_along_worst_axis_1e-16_ohm_m2": 25.4}, "structure": {"cell": {"a": 4.271, "b": 10.607, "c": 7.288}, "sites": [["Ca", "4a", 0, 0.0697, 0], ["Ir", "4a", 0, 0.2114, 0.4776], ["Ga", "4a", 0, 0.3381, 0.7846], ["Sn", "4a", 0, 0.3621, 0.1822]], "relaxed_in": "r²SCAN", "starting_structure": "a calculated one from the Open Quantum Materials Database"}, "ground_state": {"method": "r²SCAN", "program": "dft", "energy_above_hull_meV_per_atom": 13, "magnetic_order": "none"}, "notes_on_the_results": {"notes": ["The plasma frequency is 5.18 eV along a, 4.62 along c and 3.32 along b, with a root mean square of 4.44. On their own k-mesh, these sums have 0.40 states per eV and atom at the Fermi level.", "The resistivity times λ is 12.0 × 10⁻¹⁶ Ω m² along a, 15.8 along c and 25.4 along b, with a harmonic mean of 16.1."]}, "run_times": {"this_property": ["r²SCAN single point with band energies (8 atoms, 300 k-points, bands at 102 k-points): 36 s on 4 vCPUs (AMD EPYC).", "r²SCAN single point with band energies, 2 runs (8 atoms, 300 k-points): 16 s (bands at 228 k-points) and 24 s (bands at 320 k-points) on 16 vCPUs (AMD EPYC).", "BoltzTraP2, band interpolation and Boltzmann transport, 2 runs (8 atoms, 5 bands): 4 s (102 irreducible k-points) and 6 s (228 irreducible k-points) on 4 vCPUs (AMD EPYC).", "Together these used 14 vCPU-minutes."]}}